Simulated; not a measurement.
{"material": "amorphous SiO₂/largely crystalline HfO₂ with an oxide layer of 75% Dy and 25% Sc", "family": "dipole layers between amorphous silica and largely crystalline hafnia", "design": {"dopant": "Sc", "codopant": "Dy", "share": 75}, "added_cations_1e14_per_cm2": {"Dy": 5.44, "Sc": 1.81}, "method": "Learned potentials made this structure. NEP89 quenched the two films, and PET-MAD relaxed them, and then, with every mass set to 25 u, melted the middle of the stack at 5000 K, held it at 3200 K for 4.5 ps, cooled it to 1400 K in 9 ps and then to 100 K, and relaxed it. r²SCAN in our DFT code at 500 eV (PAW, Γ point, dipole correction) then relaxed it for up to 12 steps, towards 0.12 eV/Å. Atoms tagged 0 stayed where the potentials put them, and those tagged 2 moved as one body. The undoped stacks' and crystalline oxides' values were calculated beforehand in our DFT code, with the same PAW files. A threshold shift is the vacuum step of a blank, which is the same stack with a layer of HfO₂, less this stack's. The learned potential is poor for open 4f shells, so it melted Y in place of Dy, and only the DFT relaxation tells the two apart. There Dy is trivalent, with its 4f electrons held in the core, so their levels are left out of the gap.", "check_against_measurements": "This method missed its check: for six elements, differences between mean shifts were 0.32 V off, where 0.25 was allowed and predicting no change gives 0.44. That supports a large change's direction, and not its size. The other quantities are unchecked. Measured with Dy alone, in other stacks: about −0.25 V from a 1 nm cap, of which an unknown share reached the interface (Van Elshocht et al., Journal of Vacuum Science and Technology B 27, 209, 2009). Measured with Sc alone, in other stacks: −0.05 V for a whole film of its oxide, with fixed charge taken out (Adachi et al., ECS Transactions 11(4), 157, 2007).", "limits": "There is no silicon channel, gate metal or fixed charge, and the layer was put at the interface by hand. The potentials have no explicit long-range electrostatics. PET-MAD's energies favour large dipoles more than r²SCAN's do, so it probably exaggerates differences between layers. The slab's free faces can set its gap. The melt's height is fixed by an assumed volume for each oxide, which the added thickness mostly repeats.", "note": "This is one small glass. Its step scatters from glass to glass by 0.6 to 1.2 V, depending on the layer, so only the mean of many is a prediction. A state's shares are as our DFT code divides it among the atoms, and another division would give other shares.", "caution": "Some of these results are doubtful; see the notes after them.", "zero_of_the_shifts": "The blank only adds HfO₂ to HfO₂, which should shift nothing, yet its vacuum step lies 0.26 ± 0.05 V from that of the stack with no layer, for an unknown cause. So the zero of these shifts is unsure by about that much, and those from the blank were mostly more negative than the measured ones.", "threshold_shift_of_all_cells_V": {"mean": -0.432, "standard_error": 0.078, "cells": 127, "mean_from_the_stack_with_no_layer": -0.169}, "r2SCAN": {"vacuum_step_hafnia_less_silica_eV": -1.041, "slab_gap_eV": 4.466, "highest_filled_state_shares": {"Si": 0.01, "O": 0.94, "Hf": 0.02, "Dy": 0.02, "Sc": 0.0}, "lowest_empty_state_shares": {"Si": 0.0, "O": 0.4, "Hf": 0.6, "Dy": 0.0, "Sc": 0.0}, "threshold_shift_V": -0.742, "largest_force_left_eV_per_angstrom": 0.052, "dopants": {"Dy": {"effective_coordination_number": 4.81, "oxygen_bond_angstrom": 2.252, "share_of_its_oxygens_on_Si": 0.55, "share_of_its_oxygens_on_Hf": 0.41}, "Sc": {"effective_coordination_number": 4.29, "oxygen_bond_angstrom": 2.065, "share_of_its_oxygens_on_Si": 0.5, "share_of_its_oxygens_on_Hf": 0.0}}, "Si_O_Si_bridges": 40, "oxygens_on_one_Si": 16, "O_O_bonds": 0}, "structure_from_the_learned_potentials": {"cell_angstrom": [10.5, 10.5, 29.0], "elements": "Si Si Si O O Si O Si O O O O O Si O Si O Si O O O Si O O Si O O O O O Si Si Si O Si Si O Si O O O O Si O Si O O O O O Si Si O O O Si Si O O O Si O O Si O O O O O O O O O O Hf O Hf Hf Hf O O Hf O O O O O O Hf Hf O Hf Hf O O Hf Hf O O Hf Hf Hf O O O Hf O Hf O Hf Hf O O O O O Hf O O Hf O O O O O O O O O O Hf O O O O O Hf O O Hf O O O Hf O Dy Dy Sc O Dy O O O O O O Sc O Dy Dy O O Dy O", "tags": "01111111100001010101110111110010001100111110011111000000000100001001011121112222112112211221212212122121211122121112112211112121121122212122222111111111111111111111", "positions_angstrom": [[6.223, 4.49, 6.436], [6.074, 4.269, 9.523], [8.31, 2.394, 9.836], [1.216, 5.205, 16.392], [7.564, 5.934, 14.438], [1.953, 5.975, 9.94], [1.05, 4.878, 9.244], [1.129, 0.295, 12.787], [0.583, 9.239, 12.662], [4.187, 0.811, 5.785], [7.568, 8.087, 5.887], [6.368, 3.982, 7.963], [7.666, 4.291, 5.688], [5.878, 8.202, 12.381], [9.73, 7.758, 7.368], [2.561, 6.171, 16.424], [4.166, 2.169, 7.979], [6.405, 9.4, 16.483], [9.373, 4.705, 7.622], [10.418, 5.314, 12.997], [1.175, 0.483, 14.392], [3.846, 10.186, 11.466], [4.89, 8.663, 6.24], [0.39, 1.539, 12.124], [7.781, 7.539, 14.436], [6.298, 5.797, 9.857], [8.473, 7.201, 10.336], [7.892, 0.907, 10.445], [3.679, 10.112, 8.078], [10.27, 10.38, 7.095], [7.655, 0.365, 8.878], [9.988, 9.17, 8.109], [6.169, 7.696, 6.696], [6.127, 0.39, 8.26], [6.958, 7.269, 9.771], [3.755, 4.149, 11.402], [9.416, 6.224, 5.338], [9.2, 7.764, 5.833], [9.676, 3.266, 9.936], [2.679, 3.059, 11.878], [4.711, 4.169, 12.712], [9.4, 7.684, 14.61], [1.991, 8.305, 9.684], [8.571, 9.499, 8.786], [10.389, 3.931, 8.634], [6.056, 8.166, 10.78], [8.304, 1.77, 8.292], [7.135, 3.362, 10.332], [2.71, 7.033, 8.932], [7.469, 8.256, 12.978], [9.216, 4.729, 5.992], [3.746, 9.859, 6.458], [6.428, 7.874, 8.319], [5.076, 3.48, 5.83], [2.205, 9.547, 5.918], [0.645, 10.102, 5.762], [0.906, 2.618, 6.093], [0.977, 9.071, 8.729], [0.717, 1.18, 5.29], [4.598, 3.852, 10.048], [3.995, 2.358, 6.359], [5.842, 6.102, 6.397], [2.51, 2.918, 5.967], [4.596, 0.791, 8.741], [4.438, 0.738, 10.353], [0.59, 2.769, 7.713], [10.373, 3.712, 5.416], [2.963, 9.111, 10.643], [10.183, 8.895, 5.067], [5.195, 7.016, 13.184], [2.319, 2.973, 14.53], [2.921, 5.51, 11.11], [9.763, 4.691, 22.111], [6.265, 0.949, 18.352], [7.888, 4.848, 18.336], [1.018, 6.073, 20.19], [1.014, 0.556, 22.404], [6.263, 8.464, 23.501], [2.759, 3.218, 23.503], [6.263, 9.938, 22.112], [6.022, 3.535, 18.07], [9.851, 2.257, 19.775], [6.262, 1.966, 21.918], [1.035, 0.863, 20.245], [4.592, 8.637, 19.883], [4.511, 1.921, 23.876], [1.013, 1.926, 23.876], [4.494, 0.869, 20.238], [6.223, 2.26, 19.843], [9.763, 3.22, 23.503], [2.764, 9.941, 22.117], [9.726, 7.395, 19.783], [6.26, 3.216, 23.503], [9.659, 5.932, 18.254], [1.013, 7.174, 23.877], [9.766, 8.468, 23.505], [4.353, 10.192, 18.467], [2.763, 1.968, 21.918], [6.252, 6.081, 18.263], [4.513, 0.554, 22.403], [4.51, 5.802, 22.396], [8.111, 10.116, 18.662], [6.266, 7.214, 21.914], [4.444, 6.092, 20.168], [8.009, 1.921, 23.874], [0.949, 10.042, 18.621], [8.028, 4.103, 16.482], [2.77, 2.304, 19.827], [8.014, 7.171, 23.87], [1.012, 5.807, 22.4], [6.294, 7.465, 19.787], [1.009, 4.368, 23.93], [8.062, 3.343, 19.671], [1.029, 3.414, 20.14], [2.766, 3.725, 18.252], [4.511, 4.362, 23.924], [0.984, 4.774, 18.535], [0.973, 8.554, 20.094], [9.769, 1.97, 21.919], [2.764, 8.466, 23.503], [2.714, 8.977, 18.313], [4.522, 3.43, 20.057], [7.633, 10.479, 16.453], [7.989, 0.867, 20.303], [8.011, 4.364, 23.925], [7.978, 6.078, 20.237], [9.765, 9.941, 22.116], [7.976, 8.612, 20.076], [4.947, 10.079, 16.445], [6.262, 4.688, 22.111], [2.75, 7.565, 19.81], [9.701, 0.838, 18.395], [4.514, 7.169, 23.87], [2.762, 7.218, 21.916], [9.774, 7.22, 21.917], [2.776, 1.016, 18.256], [8.012, 5.803, 22.398], [9.724, 8.805, 18.282], [2.76, 4.69, 22.114], [8.013, 0.552, 22.403], [4.515, 9.611, 23.928], [8.011, 9.613, 23.929], [1.015, 9.616, 23.933], [4.479, 4.843, 18.504], [10.175, 3.071, 14.69], [9.662, 5.07, 15.157], [9.808, 7.283, 12.077], [0.804, 3.33, 12.992], [5.408, 2.86, 14.898], [5.424, 5.261, 14.46], [2.83, 0.437, 12.485], [5.001, 9.611, 12.455], [2.687, 6.316, 18.13], [1.051, 7.226, 10.608], [4.036, 5.46, 16.24], [2.256, 7.483, 15.59], [3.847, 2.41, 13.605], [6.736, 8.171, 15.493], [0.762, 8.952, 15.105], [0.993, 2.015, 16.053], [0.854, 10.348, 16.678], [10.341, 3.252, 17.926], [6.76, 2.227, 16.397], [6.459, 8.816, 18.043]]}, "structure_after_r2SCAN": {"cell_angstrom": [10.5, 10.5, 29.0], "elements": "Si Si Si O O Si O Si O O O O O Si O Si O Si O O O Si O O Si O O O O O Si Si Si O Si Si O Si O O O O Si O Si O O O O O Si Si O O O Si Si O O O Si O O Si O O O O O O O O O O Hf O Hf Hf Hf O O Hf O O O O O O Hf Hf O Hf Hf O O Hf Hf O O Hf Hf Hf O O O Hf O Hf O Hf Hf O O O O O Hf O O Hf O O O O O O O O O O Hf O O O O O Hf O O Hf O O O Hf O Dy Dy Sc O Dy O O O O O O Sc O Dy Dy O O Dy O", "tags": "01111111100001010101110111110010001100111110011111000000000100001001011121112222112112211221212212122121211122121112112211112121121122212122222111111111111111111111", "positions_angstrom": [[6.223, 4.49, 6.436], [6.024, 4.264, 9.521], [8.284, 2.406, 9.828], [0.713, 5.438, 16.2], [7.238, 6.106, 14.345], [1.897, 6.008, 9.948], [1.031, 4.887, 9.249], [1.008, 0.461, 12.768], [0.387, 9.431, 12.667], [4.187, 0.811, 5.785], [7.568, 8.087, 5.887], [6.368, 3.982, 7.963], [7.666, 4.291, 5.688], [5.607, 8.256, 12.329], [9.73, 7.758, 7.368], [2.084, 6.357, 16.232], [4.166, 2.169, 7.979], [5.845, 9.554, 16.297], [9.373, 4.705, 7.622], [10.117, 5.472, 12.945], [1.264, 0.653, 14.362], [3.717, 10.28, 11.431], [4.89, 8.663, 6.24], [0.179, 1.668, 12.159], [7.464, 7.706, 14.366], [6.193, 5.798, 9.864], [8.299, 7.278, 10.403], [7.874, 0.919, 10.44], [3.679, 10.112, 8.078], [10.27, 10.38, 7.095], [7.656, 0.368, 8.88], [9.988, 9.17, 8.109], [6.169, 7.696, 6.696], [6.127, 0.39, 8.26], [6.806, 7.288, 9.803], [3.654, 4.167, 11.352], [9.416, 6.224, 5.338], [9.2, 7.764, 5.833], [9.656, 3.277, 9.93], [2.474, 3.172, 11.784], [4.558, 4.175, 12.687], [9.083, 7.862, 14.53], [1.946, 8.31, 9.71], [8.571, 9.499, 8.786], [10.389, 3.931, 8.634], [5.803, 8.173, 10.73], [8.291, 1.777, 8.285], [7.111, 3.381, 10.328], [2.653, 7.056, 8.937], [7.17, 8.4, 12.913], [9.216, 4.729, 5.992], [3.746, 9.859, 6.458], [6.428, 7.874, 8.319], [5.076, 3.48, 5.83], [2.205, 9.547, 5.918], [0.645, 10.102, 5.762], [0.906, 2.618, 6.093], [0.977, 9.071, 8.729], [0.717, 1.18, 5.29], [4.547, 3.824, 10.036], [3.995, 2.358, 6.359], [5.842, 6.102, 6.397], [2.51, 2.918, 5.967], [4.596, 0.791, 8.741], [4.402, 0.778, 10.338], [0.59, 2.769, 7.713], [10.373, 3.712, 5.416], [2.886, 9.146, 10.652], [10.183, 8.895, 5.067], [4.896, 7.075, 13.114], [1.956, 3.283, 14.408], [2.918, 5.583, 11.076], [9.112, 4.989, 21.896], [5.605, 1.176, 18.142], [7.252, 5.117, 18.14], [0.399, 6.361, 19.968], [0.363, 0.854, 22.189], [5.612, 8.762, 23.286], [2.108, 3.516, 23.288], [5.612, 10.236, 21.897], [5.448, 3.784, 17.898], [9.246, 2.548, 19.568], [5.611, 2.264, 21.703], [0.424, 1.149, 20.017], [3.942, 8.916, 19.63], [3.86, 2.219, 23.661], [0.362, 2.224, 23.661], [3.827, 1.134, 19.998], [5.592, 2.505, 19.632], [9.112, 3.518, 23.288], [2.113, 10.239, 21.902], [9.096, 7.646, 19.571], [5.609, 3.514, 23.288], [9.059, 6.155, 18.04], [0.362, 7.472, 23.662], [9.115, 8.767, 23.29], [3.708, 10.431, 18.21], [2.112, 2.266, 21.703], [5.618, 6.338, 18.054], [3.861, 0.852, 22.188], [3.859, 6.1, 22.181], [7.459, 10.348, 18.505], [5.615, 7.512, 21.699], [3.819, 6.377, 19.972], [7.358, 2.219, 23.659], [0.266, 10.309, 18.414], [7.465, 4.322, 16.306], [2.149, 2.558, 19.603], [7.363, 7.469, 23.655], [0.361, 6.105, 22.185], [5.648, 7.723, 19.58], [0.358, 4.666, 23.715], [7.465, 3.604, 19.451], [0.414, 3.71, 19.95], [2.164, 3.96, 18.043], [3.86, 4.66, 23.709], [0.394, 5.034, 18.334], [0.327, 8.834, 19.89], [9.118, 2.268, 21.704], [2.112, 8.764, 23.288], [2.032, 9.241, 18.073], [3.895, 3.692, 19.866], [7.034, 10.675, 16.305], [7.29, 1.14, 20.105], [7.36, 4.662, 23.71], [7.34, 6.34, 20.01], [9.114, 10.239, 21.901], [7.34, 8.867, 19.915], [4.355, 10.161, 16.218], [5.611, 4.986, 21.896], [2.107, 7.842, 19.589], [9.024, 1.089, 18.254], [3.863, 7.467, 23.655], [2.11, 7.516, 21.701], [9.122, 7.518, 21.702], [2.144, 1.295, 17.97], [7.36, 6.101, 22.184], [9.072, 9.046, 18.092], [2.108, 4.988, 21.9], [7.361, 0.85, 22.188], [3.864, 9.909, 23.713], [7.36, 9.911, 23.714], [0.364, 9.914, 23.718], [3.885, 5.084, 18.322], [9.827, 3.196, 14.567], [9.235, 5.173, 15.061], [9.642, 7.427, 12.08], [0.509, 3.523, 12.929], [4.928, 2.976, 14.901], [5.114, 5.36, 14.432], [2.652, 0.598, 12.319], [4.805, 9.692, 12.463], [2.134, 6.552, 17.931], [0.979, 7.249, 10.628], [3.538, 5.608, 16.095], [1.873, 7.678, 15.397], [3.465, 2.514, 13.578], [6.362, 8.311, 15.4], [0.42, 9.177, 14.996], [0.7, 2.245, 15.963], [0.106, 10.648, 16.476], [9.826, 3.464, 17.695], [6.336, 2.401, 16.292], [5.859, 9.027, 17.873]]}, "notes_on_the_results": {"known_limit": "Where our DFT code holds a lanthanide's 4f shell in the core, it uses pslibrary's PAW files with an added f projector. That projector was set by agreement with VASP, so a repeat in VASP isn't wholly independent. "}, "run_times": ["melt and quench of 2 cells with the learned potential PET-MAD, 64 runs (164 atoms): 2,870 to 5,125 s each on 4 vCPUs (AMD EPYC).", "r²SCAN relaxation in our DFT code, 128 runs (164 atoms): 122 to 1,159 s each on 16 vCPUs (AMD EPYC, Intel Xeon).", "HSE06 single point in our DFT code, 4 runs (164 atoms): 461 to 818 s each on 16 vCPUs (AMD EPYC, Intel Xeon)."]}